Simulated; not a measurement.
{"formula": "Y2NiIn3", "space_group": "Pmm2", "property": "electric field gradients and quadrupole couplings", "method": {"name": "r²SCAN", "program": "our DFT code", "known_error": "In our tests on 74 crystals, 83 quadrupole couplings of various elements lay typically 10% from the measured ones, and within 25% four times in five, though small ones can be far off."}, "notes": ["The gradients are for atoms at rest. Vzz is the tensor's principal value of largest size. A coupling is the size of eQVzz/h, for the isotope's tabulated quadrupole moment Q (Stone, IAEA, INDC(NDS)-0833, 2021). A site's number counts its element's sites in the structure's order.", "Spin–orbit coupling is left out, which can move the gradients at and beside In. In our tests it moved some heavy elements' by next to nothing, and Bi's in Bi₂Se₃ by over half.", "The gradient at Ni is less sure than the known error says. In our repeats of gradients over 0.3 × 10²¹ V/m² that passed our other checks, our DFT code's and VASP's sizes differed by over a quarter at 17 of 48 sites of Ni and 12 of 44 of Ir, against 4% of all others."], "caution": "Some of these results are doubtful; see the notes after them.", "structure": {"cell": {"a": 3.668, "b": 4.683, "c": 8.131}, "sites": [["Y", "1a", 0, 0, 0], ["Y", "1b", 0, 0.5, 0.4473], ["Ni", "1c", 0.5, 0, 0.2872], ["In", "1c", 0.5, 0, 0.6067], ["In", "1d", 0.5, 0.5, 0.1464], ["In", "1d", 0.5, 0.5, 0.7994]], "relaxed_in": "r²SCAN", "starting_structure": "a calculated one from the Alexandria database"}, "values": {"sites": {"Y1": {"Vzz_1e21_V_per_m2": -3.91, "asymmetry": 0.05}, "Y2": {"Vzz_1e21_V_per_m2": -2.47, "asymmetry": 0.94}, "Ni": {"Vzz_1e21_V_per_m2": 4.66, "asymmetry": 0.6, "isotope": "61Ni", "quadrupole_coupling_size_MHz": 18.3, "highest_NQR_line_MHz": 9.66}, "In1": {"Vzz_1e21_V_per_m2": 11.5, "asymmetry": 0.32, "Vzz_axis": "along a", "isotope": "115In", "quadrupole_coupling_size_MHz": 215, "highest_NQR_line_MHz": 35.6}, "In2": {"Vzz_1e21_V_per_m2": -15.7, "asymmetry": 0.74, "Vzz_axis": "along b", "isotope": "115In", "quadrupole_coupling_size_MHz": 293, "highest_NQR_line_MHz": 46.5}, "In3": {"Vzz_1e21_V_per_m2": 10.2, "asymmetry": 0.31, "Vzz_axis": "along a", "isotope": "115In", "quadrupole_coupling_size_MHz": 190, "highest_NQR_line_MHz": 31.4}}}, "ground_state": {"method": "r²SCAN", "program": "our DFT code", "energy_above_hull_meV_per_atom": 87, "magnetic_order": "none"}, "notes_on_the_results": {"notes": ["By Löwdin's projections, In1's p orbital along the axis of Vzz holds 0.74 electrons, and the two across it 0.83 each on average; In2's p orbital along the axis of Vzz holds 0.99 electrons, and the two across it 0.79 each on average; In3's p orbital along the axis of Vzz holds 0.73 electrons, and the two across it 0.79 each on average. These counts move charge from anions to cations, so they compare only between sites with like neighbours, and to about 0.03 electron. In our tests an imbalance of under 0.2 electron followed the gradient poorly.", "At Y1, Y2 and Ni, a coarser mesh of k-points may change the gradient by up to a quarter, or by 0.04 × 10²¹ V/m² where it is small.", "Where the asymmetry is near 1, Vzz's sign and axis say little."]}, "run_times": {"this_property": ["Our DFT code, r²SCAN single point with electric field gradients (6 atoms, 2,640 k-points): 32 s on 16 vCPUs (AMD EPYC).", "Our DFT code, r²SCAN single point with electric field gradients (6 atoms, 1,300 k-points): 2.1 min on 4 vCPUs (Intel Xeon).", "Our DFT code, r²SCAN single point (6 atoms, 630 k-points): 42 s on 4 vCPUs (Intel Xeon).", "Together these used 20 vCPU-minutes."]}}